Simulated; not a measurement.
{"step": "cyclo[CH(O)CHCHCHCHCH]* → cyclo[CCHCH(O)CHCHCH]* + H*", "face": "Ir(211)", "about": "Part of a network of reactions for the thermal atomic layer deposition of Ir on itself. The slab was cut from the crystal at rev-vdW-DF2's lattice (a = 3.859 Å), and is 8.5 Å thick, with its lowest 50% of atoms held. It has (111) terraces three atoms wide, between (100) steps. In rev-vdW-DF2's tests of this slab with Cl, CO and an adatom, a finer k-mesh than the energies' moved an energy of adsorption by up to 0.008 eV (0.4%), a wider cell (where the site was the same) by 0.009 eV (0.5%), and more held layers by 0.02 eV (1.2%), where the percentages are of those energies' mean size.", "method": "Plane-wave PAW DFT in our DFT code. rev-vdW-DF2 made the structures and vibrations, from starts that learned potentials proposed, and r²SCAN+rVV10, optB88-vdW and RPBE are single points on those structures. optB88-vdW is close kin to rev-vdW-DF2, so their agreement shows little, and RPBE has no dispersion, so it binds large fragments too weakly. A star marks what is adsorbed. Each fragment is alone in its cell on a clean face, where a film that grows is crowded and rough. Energies are electronic, with no zero-point energy unless they say so. The slab is Ir72, with its lowest 36 atoms held, in a cell of 1.09 nm² by 25 Å, with a dipole correction. Its k-mesh is 2×2 shifted for structures and 3×3 shifted for energies, which are extrapolated from a Gaussian smearing of 0.2 eV. Each energy had a search for lower electronic states. rev-vdW-DF2's also tested for a magnet, and the other methods have spin only where it found one. Wavenumbers are with the slab held still, so by the reduced mass the stretch of a bond to one of its atoms is too low, by up to about half where that atom is much the lighter. Reactants and products are each at their lowest found, and apart, from runs that aren't among those timed here. Atoms count as bonded within 1.22 times the sum of their covalent radii plus 0.1 Å, and hollows of different stacking aren't told apart.", "search": "The learned potential PET-MAD began 18 scans and 40 guesses with the bonds half made, and refined the lowest, which it also tried at 24 other places. Another learned potential climbed from 32 copies of the lowest tops. DFT tried 1 of the lowest paths, and a lower one may exist. Moves between sites and conformers are taken to be faster than the step. One calculator jumped between all these structures, which is the likely cause of any warning on its trajectory's energy.", "known_errors": ["Against 15 barriers of small molecules on Ru, Rh, Ir and NiAl, derived from measurements (three are those of functionals that match molecular beams, one of them RPBE), the mean absolute error was 0.41 eV (46% of the mean size) in rev-vdW-DF2, 0.50 (55%) in r²SCAN+rVV10, 0.35 (39%) in optB88-vdW and 0.16 (18%) in RPBE. On average rev-vdW-DF2 put the 7 from the gas 0.56 eV (77%) too low, the 5 splittings on the surface 0.29 eV (31%) too low and the 3 recombinations 0.28 eV (22%) too high. In rev-vdW-DF2, 29 differences between them of over 0.2 eV (0.87 on average) were 58% off, and 86% had the right sign. So rev-vdW-DF2 missed our pass mark (0.2 eV and 25%, with differences under 50% off and 85% right in sign). RPBE met it. Trends between faces are barely tested. No measured case had a halogen, a precursor or a large ligand, or was on Mo or a silicide.", "A random 162 steps were searched again on PET-MAD alone, about three times as hard and from another seed. In rev-vdW-DF2 its top was over 0.1 eV lower (about 14% of a typical barrier) in 24, and that much higher in 11. Only 10 of the lower ones were converged saddles that lead to the products, and those were at most 0.5 eV lower.", "As a test of the program alone, VASP made r²SCAN+rVV10 single points on the same structures for 1099 steps of smaller fragments without spin. Its barriers differed from our DFT code's by a mean 0.004 eV (0.6% of their mean size), and by at most 0.03."], "outcome": "The top is a saddle that was converged on DFT's forces, with a negative curvature along its mode. DFT relaxations from its two sides gave the structures before and after it. Those could stop at 0.05 eV/Å, so either may be a shelf and no true minimum.", "top_above_the_reactants_eV": {"rev-vdW-DF2": 0.79, "r²SCAN+rVV10": 0.83, "optB88-vdW": 0.87, "RPBE": 0.93, "range": "0.14 eV, 16% of their mean size (0.08 eV without RPBE)"}, "reaction_energy_eV": {"rev-vdW-DF2": 0.23, "r²SCAN+rVV10": 0.22, "optB88-vdW": 0.3, "RPBE": 0.37, "range": "0.15 eV, 54% of their mean size (0.08 eV without RPBE)", "signs": "agree"}, "rates": {"about": "By transition-state theory, at kT/h over the highest in free energy of the top and the two sides, with no tunnelling, diffusion or count of equivalent paths. Where two fragments meet, a constant is per site, and is to be multiplied by both coverages. The adsorbate's atoms vibrate harmonically on a rigid slab, with imaginary modes and those under 50 cm⁻¹ raised to that, which understates the entropy of what is loosely bound.", "°C": [200, 300, 400], "forward": {"rev-vdW-DF2_zero_point_change_to_the_top_eV": -0.19, "rev-vdW-DF2_prefactor_over_the_top_at_300_°C_per_s": "4.1e+12", "log10_rate_constant_per_s": {"rev-vdW-DF2": [6.2, 7.3, 8.2], "r²SCAN+rVV10": [5.7, 7.0, 7.9], "optB88-vdW": [5.2, 6.6, 7.6], "RPBE": [4.7, 6.1, 7.2], "range": [1.5, 1.2, 1.0], "range_without_RPBE": [1.0, 0.7, 0.6]}}, "backward": {"rev-vdW-DF2_zero_point_change_to_the_top_eV": -0.02, "rev-vdW-DF2_prefactor_over_the_top_at_300_°C_per_s": "8.6e+12", "log10_rate_constant_per_s": {"rev-vdW-DF2": [7.1, 8.2, 8.9], "r²SCAN+rVV10": [6.6, 7.7, 8.5], "optB88-vdW": [7.0, 8.1, 8.9], "RPBE": [7.1, 8.2, 8.9], "range": [0.5, 0.5, 0.4], "range_without_RPBE": [0.5, 0.5, 0.4]}}}, "in_rev-vdW-DF2": {"apart": {"cyclo[CH(O)CHCHCHCHCH]*": "O to 1 Ir; C to 1 Ir (×5)", "H*": "H to 2 Ir", "cyclo[CCHCH(O)CHCHCH]*": "O to 1 Ir; C to 1 Ir (×4); C to 2 Ir"}, "along_the_path": {"before": {"eV_against_the_top_on_the_structures_mesh": -0.7, "parting_C10–H11_Å": 1.1, "bonded": "O to 1 Ir; C to 1 Ir (×5)"}, "top": {"eV_against_the_top_on_the_structures_mesh": 0.0, "parting_C10–H11_Å": 1.62, "bonded": "O to 1 Ir; C to 1 Ir (×4); C to 2 Ir; H to 1 Ir"}, "after": {"eV_against_the_top_on_the_structures_mesh": -0.59, "parting_C10–H11_Å": 3.14, "bonded": "O to 1 Ir; C to 1 Ir (×4); C to 2 Ir; H to 2 Ir"}}, "at_the_top": {"bonds_to_the_slab_Å": {"O1–Ir(s)": [1.97], "C4–Ir(s)": [2.24], "C6–Ir(s)": [2.41], "C8–Ir(s)": [2.12], "C10–Ir(s)": [2.13, 2.2], "H11–Ir(s)": [1.68], "C12–Ir(s)": [2.1]}, "own_bonds_Å": {"O1–C2": 1.43, "C2–C4": 1.52, "C4–C6": 1.41, "C6–C8": 1.47, "C8–C10": 1.49, "C2–C12": 1.54, "C10–C12": 1.45}, "bader_charge_e": -0.58, "bader_charges_e": {"O1": -0.9, "C2": 0.52, "C4": -0.08, "C6": -0.06, "C8": -0.08, "C10": -0.2, "C12": -0.09}, "work_function_eV": {"clean": 5.53, "with_it": 4.85}, "d_band_centre_of_the_bonded_atoms_when_clean_eV": -2.05, "largest_move_of_a_slab_atom_Å": 0.21, "wavenumbers_cm-1": "895i 120 158 198 291 345 388 440 453 475 488 510 546 615 669 772 821 830 846 876 892 931 950 977 1037 1119 1183 1225 1250 1290 1299 1335 1417 1858 2858 3018 3027 3042 3052", "structure_Å": "O1 0.00 0.00 2.01; C2 0.39 -1.32 2.39; H3 0.23 -1.37 3.49; C4 -0.52 -2.34 1.73; H5 -1.57 -2.25 2.02; C6 -0.03 -3.63 1.43; H7 -0.72 -4.48 1.42; C8 1.40 -3.94 1.37; H9 1.70 -4.90 1.80; C10 2.34 -2.80 1.52; H11 3.88 -3.16 1.84; C12 1.88 -1.53 2.07; H13 2.58 -0.85 2.58; Ir(s) -0.17 0.34 0.09; Ir(s) -0.52 -2.29 -0.51; Ir(s) 1.61 -4.04 -0.74; Ir(s) 4.02 -3.23 0.17; Ir(s) 2.00 -1.37 -0.03"}}, "run_times": ["a search for a fragment's poses with the learned potential PET-MAD (85 atoms): 907 s on 16 vCPUs (Intel Xeon).", "a search for a step's saddles with the learned potential PET-MAD (85 atoms): 660 s on 16 vCPUs (AMD EPYC).", "rev-vdW-DF2 search for a saddle and its ends in our DFT code, with the learned potential PET-MAD choosing the steps (85 atoms): 452 s on 16 vCPUs (AMD EPYC).", "rev-vdW-DF2 relaxation of a slab in our DFT code (72 atoms): 37 s on 16 vCPUs (AMD EPYC).", "rev-vdW-DF2 single point on a slab in our DFT code, with a search for lower electronic states, 3 runs (72 to 85 atoms): 23 to 328 s each on 16 vCPUs (AMD EPYC).", "r²SCAN+rVV10 single point on a slab in our DFT code, with a search for lower electronic states, 2 runs (72 to 85 atoms): 120 to 187 s each on 16 vCPUs (AMD EPYC).", "optB88-vdW single point on a slab in our DFT code, with a search for lower electronic states, 2 runs (72 to 85 atoms): 48 to 57 s each on 16 vCPUs (AMD EPYC).", "RPBE single point on a slab in our DFT code, with a search for lower electronic states, 2 runs (72 to 85 atoms): 37 to 120 s each on 16 vCPUs (AMD EPYC, Intel Xeon).", "searches for saddles and their ends with a learned potential, and not DFT (85 atoms): 17 s on one shared H100.", "rev-vdW-DF2 force constants of an adsorbate by finite differences in our DFT code, 3 runs (85 atoms): 487 to 859 s each on 16 vCPUs (AMD EPYC, Intel Xeon)."]}